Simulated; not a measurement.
{"formula": "C17H38N4O3", "space_group": "P1", "property": "band gap", "method": {"name": "HSE06, without phonons or spin–orbit coupling, but for the values that name the coupling", "program": "dft", "known_error": "In our tests on crystals of molecules or rare-gas atoms, HSE06's gap was 2 to 4.6 eV narrower than our G₀W₀'s and 3.8 narrower than one measured band gap, though 0.3 above one edge of absorption."}, "notes": ["Coordinates of k are in the reciprocal axes of the conventional cell."], "caution": "The crystal's structure or ground state is in some doubt; see the notes after the results.", "structure": {"cell": {"a": 7.626, "b": 9.078, "c": 9.033, "alpha": 117.91, "beta": 106.77, "gamma": 102.17}, "sites": [["C", "1a", 0, 0, 0], ["C", "1a", 0.0727, 0.7189, 0.1942], ["C", "1a", 0.1115, 0.8435, 0.3964], ["C", "1a", 0.1206, 0.9393, 0.1083], ["C", "1a", 0.3146, 0.731, 0.761], ["C", "1a", 0.4762, 0.5224, 0.3589], ["C", "1a", 0.5665, 0.3319, 0.7459], ["C", "1a", 0.5861, 0.6604, 0.3316], ["C", "1a", 0.5298, 0.8145, 0.9056], ["C", "1a", 0.6652, 0.1828, 0.4902], ["C", "1a", 0.7391, 0.3393, 0.6931], ["C", "1a", 0.659, -0.0116, 0.9359], ["C", "1a", 0.8099, 0.7019, 0.4034], ["C", "1a", 0.8481, 0.2929, 0.3559], ["C", "1a", 0.9701, 0.0319, 0.5715], ["C", "1a", 0.9988, 0.183, 0.5379], ["C", "1a", 0.9525, 0.2484, 0.2299], ["H", "1a", 0.0759, 0.3164, 0.6738], ["H", "1a", 0.1063, 0.0751, 0.6943], ["H", "1a", 0.0988, 0.1761, 0.4718], ["H", "1a", 0.1831, 0.7979, 0.4817], ["H", "1a", 0.1093, 0.2819, 0.3116], ["H", "1a", 0.1008, 0.1084, 0.0021], ["H", "1a", 0.2115, 0.712, 0.1863], ["H", "1a", 0.2181, 0.9804, 0.4557], ["H", "1a", 0.205, 1.0534, 0.2574], ["H", "1a", 0.2312, 0.9039, 0.061], ["H", "1a", 0.2212, 0.6254, 0.7652], ["H", "1a", 0.3222, 0.5102, 0.3238], ["H", "1a", 0.2524, 0.8339, 0.7869], ["H", "1a", 0.3046, 0.6693, 0.6204], ["H", "1a", 0.4482, 0.3442, 0.6551], ["H", "1a", 0.4696, 0.3884, 0.2628], ["H", "1a", 0.5025, 0.2038, 0.7322], ["H", "1a", 0.55, 0.5587, 0.5017], ["H", "1a", 0.5172, 0.6859, 0.1191], ["H", "1a", 0.5686, 0.7881, 0.4104], ["H", "1a", 0.6151, 0.4431, 0.8906], ["H", "1a", 0.5463, 0.1956, 0.4009], ["H", "1a", 0.595, 0.054, 0.4736], ["H", "1a", 0.5963, 0.7147, 0.8592], ["H", "1a", 0.6583, 0.9588, 0.1885], ["H", "1a", 0.5954, 0.0891, -0.0146], ["H", "1a", 0.6521, -0.0389, 0.8014], ["H", "1a", 0.7009, 0.2831, 0.2803], ["H", "1a", 0.8227, 0.5794, 0.3066], ["H", "1a", 0.8543, 0.3245, 0.7857], ["H", "1a", 0.8699, 0.7231, 0.542], ["H", "1a", 0.8477, 0.0172, 0.6103], ["H", "1a", 0.8798, 0.607, 0.8482], ["H", "1a", 0.874, 0.8127, 0.1145], ["H", "1a", 0.97, 0.5795, 0.1336], ["H", "1a", 0.9113, 0.8834, 0.8537], ["H", "1a", 0.9337, 0.4355, 0.4757], ["H", "1a", 0.9566, 0.3418, 0.1833], ["O", "1a", 0.4937, 0.5865, 0.1376], ["O", "1a", 0.5301, 0.8549, 0.0787], ["O", "1a", 0.8242, 0.5054, 0.7125], ["N", "1a", 0.8123, 0.168, 0.4147], ["N", "1a", 0.9267, 0.8553, 0.408], ["N", "1a", 0.8634, 0.0586, 0.0744], ["N", "1a", 0.9819, 0.7788, 0.0787]], "relaxed_in": "r²SCAN+rVV10", "starting_structure": "a measured one from the Crystallography Open Database"}, "values": {"band_gap_eV": 5.72, "gap_type": "indirect", "valence_top_at": "zone-boundary point k = (0.5, 0, 0)", "conduction_bottom_at": "zone-boundary point k = (0, 0.5, −0.5)", "least_direct_gap_eV": 5.78, "least_direct_gap_at": "zone-boundary point k = (0.5, 0, 0)", "band_gap_with_spin_orbit_eV": 5.72}, "ground_state": {"method": "r²SCAN+rVV10", "program": "dft", "energy_above_hull_meV_per_atom": 134, "band_gap_eV": 4.68, "magnetic_order": "none"}, "notes_on_the_results": {"notes": ["Spin–orbit coupling doesn't change the gap in r²SCAN on this structure, and so is taken not to change HSE06's.", "The remaining notes are on the crystal's structure and ground state.", "The crystal's relaxation moved far from the starting structure.", "Its volume ends 6% smaller than in the measured structure from which it began. The calculation leaves out thermal and zero-point expansion."]}, "run_times": {"this_property": ["HSE06 single point with band energies (62 atoms, 12 k-points, bands at 6 k-points): 31 s on 16 vCPUs (AMD EPYC).", "r²SCAN single point, 2 runs (62 atoms): 8 s (3×3×3 k-mesh) and 21 s (80 k-points) on 16 vCPUs (AMD EPYC).", "r²SCAN single point with band energies, 3 runs (62 atoms, 3×3×3 k-mesh): from 12 s (bands at 15 k-points) to 38 s (bands at 93 k-points) on 16 vCPUs (AMD EPYC), summing to 82 s.", "r²SCAN+SOC single point with band energies (62 atoms, 3×3×3 k-mesh, with a search for the band edges over many further k-points): 98 s on 16 vCPUs (AMD EPYC).", "Together these used 64 vCPU-minutes.", "Of these, the runs added for a study of the band edges with spin–orbit coupling (methods run: r²SCAN, r²SCAN+SOC) used 56 vCPU-minutes.", "A calculation may also rest on runs that weren't added for it."]}}